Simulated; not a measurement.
{"formula": "C12H14N6O", "space_group": "Cc", "property": "band gap under pressure", "method": {"name": "r²SCAN+rVV10, from cells of slightly less and more volume with the shape and atoms relaxed, at 0 K", "program": "dft", "known_error": "In our tests of r²SCAN on nine mostly stiff crystals without moments, the gap's dE/d ln V was on average 1.0 eV from the measured one and its dE/dP 7 meV per GPa, though a soft crystal's error per GPa can be many times that."}, "notes": ["Its molecules, chains or layers are only weakly bound to one another, so the modulus, and any slope per GPa, is rough.", "The remaining notes are on the crystal's structure and ground state.", "In a crystal of molecules, the gap in r²SCAN+rVV10 was typically 35 to 45% narrower than by G₀W₀ in our tests."], "caution": "Some of these results are doubtful; see the notes after them.", "structure": {"cell": {"a": 12.41, "b": 12.202, "c": 8.344, "beta": 102.62}, "sites": [["C", "4a", 0, -0.0026, 0], ["C", "4a", 0.0035, 0.1023, 0.0603], ["C", "4a", 0.0639, 0.4454, 0.1184], ["C", "4a", 0.0811, 0.2864, 0.6177], ["C", "4a", 0.1461, 0.2654, 0.7753], ["C", "4a", 0.1537, 0.2829, 0.5147], ["C", "4a", 0.2757, 0.0555, 0.2497], ["C", "4a", 0.3005, 0.1378, 0.1454], ["C", "4a", 0.3367, 0.2252, 0.2477], ["C", "4a", 0.3571, 0.2522, 0.5559], ["C", "4a", 0.3874, 0.4775, 0.9328], ["C", "4a", 0.4426, 0.1897, 0.6848], ["H", "4a", -0.0062, 0.3022, 0.5845], ["H", "4a", -0.0041, 0.4892, 0.0384], ["H", "4a", 0.0691, 0.0569, 0.5044], ["H", "4a", 0.0715, 0.1526, 0.1209], ["H", "4a", 0.0802, 0.4816, 0.2414], ["H", "4a", 0.1208, 0.2607, 0.8911], ["H", "4a", 0.1385, 0.4513, 0.0701], ["H", "4a", 0.1435, 0.295, 0.3842], ["H", "4a", 0.2437, 0.0259, 0.7181], ["H", "4a", 0.2931, 0.1347, 0.0144], ["H", "4a", 0.3484, 0.4039, 0.8753], ["H", "4a", 0.3635, 0.3065, 0.2238], ["H", "4a", 0.4039, 0.1141, 0.7132], ["H", "4a", 0.4627, 0.2402, 0.7954], ["O", "4a", 0.0383, 0.3314, 0.1246], ["N", "4a", 0.2515, 0.2495, 0.771], ["N", "4a", 0.2541, 0.2605, 0.6106], ["N", "4a", 0.2951, 0.0883, 0.4053], ["N", "4a", 0.325, 0.4367, 0.449], ["N", "4a", 0.3331, 0.1917, 0.4016], ["N", "4a", 0.3972, 0.3608, 0.5281]], "relaxed_in": "r²SCAN+rVV10", "starting_structure": "a measured one from the Crystallography Open Database"}, "values": {"gap_slope_with_pressure_meV_per_GPa": -80.3, "gap_slope_with_log_volume_eV": 0.92, "least_direct_gap_slope_with_log_volume_eV": 0.93, "hydrostatic_bulk_modulus_GPa": 11.4}, "ground_state": {"method": "r²SCAN+rVV10", "program": "dft", "energy_above_hull_meV_per_atom": 300, "band_gap_eV": 4.82, "magnetic_order": "none"}, "notes_on_the_results": {"notes": ["With 2% less and more volume (steps of 0.02 in ln V), and the shape and atoms relaxed, the pressure changes by +0.25 and −0.21 GPa, which is a bulk modulus of 11.4 GPa. Each 1% of volume changes a by 0.37%, b by 0.38% and c by 0.30%, and the angles too.", "The r²SCAN+rVV10 gap changes by −19 meV when squeezed and by +18 meV when stretched, so dE/d ln V is 0.92 eV and dE/dP is −80.3 meV per GPa.", "The gap stays direct, so the least direct gap has nearly the same slope.", "A slope of under 1 eV in the volume is within the method's error, so even its sign is unsure."]}, "run_times": {"this_property": ["r²SCAN+rVV10 relaxation in a fixed cell, 9 runs (66 atoms, 60 k-points): from 63 s (4 steps) to 3.6 min (10 steps) on 16 vCPUs (Intel Xeon), summing to 20 min.", "r²SCAN+rVV10 single point with band energies, 3 runs (66 atoms, 18 k-points, bands at 38 k-points): 21 to 36 s each on 16 vCPUs (Intel Xeon), summing to 88 s.", "Together these used 5.7 vCPU-hours."]}}